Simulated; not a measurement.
{"formula": "HgGa2Cl8", "space_group": "C2/m", "property": "orbital make-up of the electronic states", "method": {"name": "r²SCAN+rVV10, with Löwdin's projections of the states", "program": "our DFT code", "known_error": "In our tests on 61 crystals, our DFT code and VASP agreed within 0.05 eV on a centre and 1 point on a share nine times in ten, but another choice of orbitals often changes a share by 10 to 60% of itself, and typically moves a centre by 0.1 eV, or by 0.3 for an early metal's d and 0.7 for a metal's p."}, "notes": ["Our DFT code projects the states on free atoms' orbitals, made orthogonal by Löwdin's method, and our own script averages over energy, so counts and shares are approximate.", "A shell's centre is the mean energy of the middle 80% of its filled states, over all its element's atoms, and its marks are the means around their 10% and 90% points. Its count includes its share of the bonds, so a formally empty shell has one too.", "Energies are from the valence-band top, and states are counted down to −17 eV. A shell may have gaps between its marks, so its centre is a mean and needn't be a level. Weight in a distant band can pull a mark far out, and the centre too.", "The shares of the highest filled and the lowest empty state are means over any states that are degenerate with them. Those within 0.3 eV can differ, since a flatter band nearby can outweigh that state.", "These states are calculated without spin–orbit coupling, which would split Hg 5d.", "The remaining notes are on the crystal's structure and ground state.", "The crystal lies 9 meV per atom above another structure of this formula, one built by analogy with a form of CdGa₂Cl₈, in space group Pc.", "The gap of a halide in r²SCAN+rVV10 is typically 25 to 35% too narrow, by our tests."], "caution": "Some of these results are doubtful; see the notes after them.", "structure": {"cell": {"a": 12.915, "b": 7.516, "c": 6.121, "beta": 95.22}, "sites": [["Hg", "2a", 0, 0, 0], ["Ga", "4i", 0.1848, 0, 0.6314], ["Cl", "4i", 0.1799, 0, 0.2716], ["Cl", "4i", 0.3442, 0, 0.7576], ["Cl", "8j", 0.0939, 0.2268, 0.7468]], "relaxed_in": "r²SCAN+rVV10", "starting_structure": "a calculated one from the Open Quantum Materials Database"}, "values": {"filled_shells": {"Hg 5d": {"electrons_per_atom": 10.0, "centre_eV": -5.06, "lower_mark_eV": -5.5, "upper_mark_eV": -3.2}, "Ga 4s": {"electrons_per_atom": 0.9, "centre_eV": -7.74, "lower_mark_eV": -14.7, "upper_mark_eV": -4.5}, "Ga 4p": {"electrons_per_atom": 1.5, "centre_eV": null, "lower_mark_eV": null, "upper_mark_eV": -1.9}, "Cl 3p": {"electrons_per_atom": 5.4, "centre_eV": -1.47, "lower_mark_eV": -4.0, "upper_mark_eV": -0.2}}, "shares_within_0.3_eV_of_the_valence_band_top_percent": {"Cl 3p": 95, "Hg 5d": 4, "the rest": 1}, "shares_within_0.3_eV_of_the_conduction_band_bottom_percent": {"Cl 3p": 32, "Ga 4p": 2, "Ga 4s": 2, "the rest": 64}, "shares_of_the_highest_filled_state_percent": {"Cl 3p": 96, "Hg 5d": 3}, "shares_of_the_lowest_empty_state_percent": {"Cl 3p": 30, "Ga 4s": 4, "Ga 4p": 2, "the rest": 65}}, "ground_state": {"method": "r²SCAN+rVV10", "program": "our DFT code", "energy_above_hull_meV_per_atom": 9, "magnetic_order": "none"}, "notes_on_the_results": {"notes": ["Part of Ga 4p lies far down, among the s bands, which pull its lower mark down to −14.7 eV, and can pull its centre too, which comes out at −7.02 eV, so neither is given as a value.", "The rest of the states lies in shells that aren't named, such as most elements' outer s, or in no orbital, as between the atoms. At the conduction-band bottom it is so large that the named shells are a poor description. Most metals' empty p shells aren't projected on, so their neighbours' counts and shares take in part of that weight.", "The remaining notes are on the crystal's structure and ground state.", "The crystal's relaxation moved far from the starting structure."]}, "run_times": {"this_property": ["Our DFT code, r²SCAN+rVV10 single point with density of states (11 atoms, 4×4×4 k-mesh, 9×9×9 k-mesh for the density of states): 52 s on 16 vCPUs (Intel Xeon)."]}}